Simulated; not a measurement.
{"formula": "AgRhIO6", "space_group": "P-31c", "property": "band gap", "method": {"name": "HSE06, without phonons or spin–orbit coupling", "program": "The DFT code, with its own PAW data", "known_error": "In our one test on a magnet of a 4d or 5d metal HSE06's gap was about 2 eV wider than the measured one, and in 44 magnetic insulators of 3d metals it missed by 0.7 eV on average."}, "notes": ["HSE06 with spin–orbit coupling isn't set up here for magnets.", "Spin–orbit coupling, which is left out, may change this gap.", "An atomic sphere holds only a third to three quarters of a 4d or 5d ion's spin.", "The remaining notes are on the crystal's structure and ground state.", "Without a U, r²SCAN can turn an insulating oxide or halide with moments into a metal.", "The magnetic orders were compared without spin–orbit coupling, which is strong on Rh, and can change which is lowest.", "r²SCAN can give a metal moments that are too large, or that the real one lacks, and can choose the wrong order."], "caution": "The crystal's structure or ground state is in some doubt; see the notes after the results.", "values": {"band_gap_eV": 0.36, "gap_type": null, "least_direct_gap_eV": null, "band_gap_with_spin_orbit_eV": null, "sizes_of_the_largest_moments_within_atomic_spheres_μB": {"Rh": 0.48, "Ag": 0.13}}, "structure": {"cell": {"a": 5.173, "c": 9.817}, "sites": [["Ag", "2b", 0, 0, 0], ["Rh", "2c", "1/3", "2/3", 0.25], ["I", "2d", "2/3", "1/3", 0.25], ["O", "12i", 0.0106, 0.3756, 0.6406]], "relaxed_in": "r²SCAN", "starting_structure": "a calculated one from the Alexandria database"}, "ground_state": {"method": "r²SCAN", "program": "dft", "energy_above_hull_meV_per_atom": 49, "band_gap_eV": 0.0, "band_gap_with_spin_orbit_eV": 0.0, "magnetic_order": "ferromagnetic", "kind_of_order_is_decided_in_this_method": false}, "notes_on_the_results": {"notes": ["By itself the majority spin has a gap of 2.44 eV, and the minority spin one of 0.36.", "The band edges were sought over the whole zone, but the least direct gap wasn't.", "HSE06's state is the lowest that the DFT code found in a search among other orbitals, spin states and valences, in the ground state's cell and magnetic order.", "It lies 5.7 meV per atom below the state that HSE06 reaches without a search, which has no gap.", "Its electrons have less symmetry than the structure, which wasn't relaxed in that state.", "A distortion would probably widen the gap.", "The search can miss a lower state, and doesn't try orders of the charges or orbitals that need a larger cell.", "The gap is from a k-mesh of 75 points, and changes by under 1% on one of 196.", "The remaining notes are on the crystal's structure and ground state.", "The magnetic order is undecided, since the lowest states are too close to rank with confidence.", "The Ag and Rh ions lie on a symmetry axis and, by a rough count from the net moment, may have their d level partly filled, and no run started from a Jahn–Teller distortion that alternates from ion to ion. So r²SCAN could have missed a gap that needs such a distortion, or an order of the orbitals or charges."]}, "run_times": {"this_property": ["HSE06 single point (18 atoms, 75 k-points, spin-polarised): 1.9 min on 16 vCPUs (Intel Xeon).", "HSE06 search for a lower state of the electrons (18 atoms, 75 k-points, spin-polarised): 68 min on 16 vCPUs (Intel Xeon).", "HSE06 single point with a search for the band edges (18 atoms, 75 k-points, spin-polarised): 3.7 min on 16 vCPUs (Intel Xeon).", "HSE06 single point with a search for the band edges, on a denser k-mesh (18 atoms, 196 k-points, spin-polarised): 11 min on 16 vCPUs (Intel Xeon).", "Together these used 23 vCPU-hours."]}}